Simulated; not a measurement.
{"formula": "ZnCoO3", "space_group": "C2/c", "property": "phonon spectrum", "method": {"name": "harmonic phonons by finite displacements in r²SCAN+U", "program": "The DFT code for the forces and phonopy 4.13 for the interpolation, with our own scripts for the force constants and sums", "known_error": "In our tests of r²SCAN on magnetic insulators, mostly with a U, the highest optical frequency at Γ, without any longitudinal shift, was typically 1% from the measured one and at worst 35% (17 crystals), and the entropy, which lacks the spins' part, up to 22% too low (4)."}, "notes": ["The force constants are from frozen waves at 6 distinct wavevectors, on a superlattice that is at least 10 Å across.", "The LO–TO splitting is from Born charges and ε∞ found by perturbation theory with PBEsol+U, on the crystal as relaxed in PBEsol+U, with a U of 3.32 eV on Co, so the longitudinal modes and the highest frequency are less sure than the rest.", "The sums over the modes are given whether or not the crystal survives to each temperature, and leave out anharmonicity, thermal expansion and the spins' part.", "An instability between the calculated wavevectors could be missed, as could a weak one to a uniform strain.", "The Debye temperature is that of a Debye spectrum with the same mean frequency, and can lie far from the usual one, which rests on the sound waves.", "The dispersion's lines are in the reciprocal axes of the conventional cell, and run from Γ up to the wave that doubles the primitive cell. A point with * is interpolated, which is least sure for the lowest branches, and can make a real mode imaginary. At ζ = 0 the longitudinal modes have their shift for that direction.", "Wavevectors q are in the reciprocal axes of the conventional cell.", "The remaining notes are on the crystal's structure and ground state.", "In our tests on oxides, the gap in r²SCAN with a U missed measured ones by 0.5 eV on average, and was about as often too wide as too narrow.", "r²SCAN+U can choose the wrong magnetic order, or give one to a crystal that really has none."], "caution": "Some of these results are doubtful; see the notes after them.", "structure": {"cell": {"a": 9.436, "b": 8.481, "c": 5.037, "beta": 97.37}, "sites": [["Zn", "8f", 0.1846, 0.0947, 0.3048], ["Co", "4e", 0, 0.411, 0.25], ["Co", "4e", 0, 0.7542, 0.25], ["O", "8f", 0.1018, 0.418, 0.6086], ["O", "8f", 0.1023, 0.2671, 0.0946], ["O", "8f", 0.1272, 0.1075, 0.6535]], "relaxed_in": "r²SCAN+U (U = 2.3 eV on Co)", "starting_structure": "a calculated one from the Materials Project"}, "values": {"has_imaginary_modes": false, "highest_frequency_cm-1": 738, "optical_frequencies_at_gamma_cm-1": [93, 123, 128, 134, 137, 140, 148, 155, 177, 178, 180, 193, 221, 246, 250, 265, 268, 269, 309, 312, 317, 338, 344, 348, 378, 381, 395, 397, 404, 468, 478, 479, 487, 502, 525, 525, 532, 539, 546, 549, 552, 558, 562, 583, 588, 593, 600, 601, 606, 646, 656, 674, 679, 685, 693, 706, 723], "frequencies_at_zone_boundary_cm-1": {"q = (1, 0, 0)": [54, 57, 91, 113, 121, 134, 137, 144, 145, 171, 172, 174, 188, 192, 202, 206, 230, 247, 261, 275, 286, 291, 311, 326, 334, 337, 352, 363, 378, 382, 399, 413, 459, 464, 469, 498, 502, 522, 529, 533, 541, 545, 557, 562, 565, 570, 575, 583, 583, 600, 605, 624, 634, 651, 681, 685, 692, 716, 725, 738], "q = (1/2, 1/2, 0)": [67, 82, 90, 106, 116, 129, 136, 146, 150, 151, 154, 168, 176, 192, 201, 212, 228, 236, 258, 267, 280, 309, 315, 321, 334, 352, 358, 361, 382, 385, 404, 410, 466, 473, 477, 486, 502, 520, 524, 525, 533, 548, 552, 568, 570, 578, 580, 590, 593, 593, 603, 623, 650, 653, 684, 690, 693, 705, 724, 726], "q = (1, 0, 1/2)": [90, 90, 103, 103, 139, 139, 147, 147, 155, 155, 163, 163, 175, 175, 209, 209, 245, 245, 274, 274, 285, 285, 313, 313, 328, 328, 341, 341, 386, 386, 406, 406, 481, 481, 485, 485, 506, 506, 517, 517, 547, 547, 558, 558, 573, 573, 586, 586, 588, 588, 617, 617, 651, 651, 687, 687, 707, 707, 723, 723], "q = (1/2, 1/2, 1/2)": [91, 96, 111, 118, 128, 135, 137, 138, 146, 153, 166, 167, 177, 184, 195, 204, 240, 244, 272, 277, 285, 285, 307, 309, 319, 320, 338, 361, 391, 394, 406, 411, 478, 488, 491, 492, 506, 506, 513, 518, 540, 549, 554, 556, 575, 580, 581, 586, 601, 603, 612, 620, 641, 656, 686, 699, 699, 705, 710, 713], "q = (0, 0, 1/2)": [96, 96, 101, 101, 130, 130, 142, 142, 148, 148, 160, 160, 175, 175, 190, 190, 240, 240, 276, 276, 279, 279, 316, 316, 323, 323, 356, 356, 390, 390, 410, 410, 482, 482, 490, 490, 514, 514, 522, 522, 549, 549, 549, 549, 576, 576, 582, 582, 609, 609, 620, 620, 654, 654, 680, 680, 690, 690, 714, 714]}, "dispersion_cm-1": {"(ζ, 0, 0)": {"ζ = 0": [0, 0, 0, 93, 128, 130, 134, 137, 149, 155, 169, 177, 178, 189, 193, 229, 246, 250, 265, 268, 269, 309, 312, 317, 338, 344, 348, 378, 382, 395, 397, 404, 469, 478, 480, 487, 502, 525, 525, 532, 546, 547, 549, 552, 558, 562, 583, 588, 593, 600, 606, 623, 648, 656, 674, 679, 693, 706, 714, 723], "ζ = 1/2*": [30, 41, 102, 109, 118, 126, 131, 138, 148, 149, 171, 175, 178, 193, 195, 228, 236, 255, 260, 273, 274, 303, 309, 322, 335, 342, 347, 372, 379, 389, 396, 409, 466, 470, 471, 491, 502, 523, 526, 532, 544, 545, 554, 557, 563, 566, 573, 587, 592, 599, 600, 622, 646, 651, 678, 680, 695, 714, 720, 732], "ζ = 1": [54, 57, 91, 113, 121, 134, 137, 144, 145, 171, 172, 174, 188, 192, 202, 206, 230, 247, 261, 275, 286, 291, 311, 326, 334, 337, 352, 363, 378, 382, 399, 413, 459, 464, 469, 498, 502, 522, 529, 533, 541, 545, 557, 562, 565, 570, 575, 583, 583, 600, 605, 624, 634, 651, 681, 685, 692, 716, 725, 738]}, "(0, ζ, 0)": {"ζ = 0": [0, 0, 0, 93, 123, 128, 134, 137, 140, 149, 155, 177, 178, 180, 195, 221, 246, 254, 265, 269, 271, 309, 312, 317, 338, 344, 352, 378, 381, 395, 397, 404, 468, 478, 479, 487, 502, 525, 525, 532, 539, 547, 552, 558, 562, 576, 584, 593, 600, 601, 606, 609, 646, 656, 674, 679, 685, 706, 708, 723], "ζ = 1/2*": [57, 80, 84, 109, 114, 123, 126, 137, 149, 157, 158, 167, 179, 191, 209, 220, 223, 231, 263, 263, 288, 302, 315, 321, 334, 354, 356, 362, 380, 385, 407, 409, 465, 472, 478, 488, 502, 522, 524, 526, 534, 548, 551, 564, 575, 580, 584, 584, 595, 599, 602, 625, 644, 652, 684, 691, 692, 708, 713, 728], "ζ = 1": [54, 57, 91, 113, 121, 134, 137, 144, 145, 171, 172, 174, 188, 192, 202, 206, 230, 247, 261, 275, 286, 291, 311, 326, 334, 337, 352, 363, 378, 382, 399, 413, 459, 464, 469, 498, 502, 522, 529, 533, 541, 545, 557, 562, 565, 570, 575, 583, 583, 600, 605, 624, 634, 651, 681, 685, 692, 716, 725, 738]}, "(0, 0, ζ)": {"ζ = 0": [0, 0, 0, 93, 123, 128, 134, 137, 144, 149, 155, 177, 178, 180, 193, 224, 246, 250, 265, 268, 269, 309, 317, 324, 338, 344, 348, 378, 383, 395, 397, 404, 471, 478, 483, 487, 502, 525, 525, 532, 546, 549, 552, 558, 562, 583, 588, 593, 600, 601, 606, 615, 656, 663, 674, 679, 687, 693, 706, 723], "ζ = 1/4*": [49, 67, 92, 98, 127, 132, 134, 139, 145, 150, 157, 169, 173, 178, 191, 215, 223, 248, 268, 273, 282, 294, 314, 314, 335, 343, 347, 374, 390, 391, 404, 404, 477, 482, 483, 486, 501, 519, 529, 535, 540, 547, 551, 558, 563, 580, 588, 594, 599, 605, 610, 620, 654, 659, 676, 683, 688, 691, 707, 721], "ζ = 1/2": [96, 96, 101, 101, 130, 130, 142, 142, 148, 148, 160, 160, 175, 175, 190, 190, 240, 240, 276, 276, 279, 279, 316, 316, 323, 323, 356, 356, 390, 390, 410, 410, 482, 482, 490, 490, 514, 514, 522, 522, 549, 549, 549, 549, 576, 576, 582, 582, 609, 609, 620, 620, 654, 654, 680, 680, 690, 690, 714, 714]}}, "density_of_states": {"bin_width_cm-1": 40, "percent_of_modes": [0, 2, 5, 10, 7, 5, 5, 6, 6, 5, 3, 3, 7, 9, 9, 5, 4, 8, 1]}, "mean_frequency_cm-1": 399, "mean_frequency_by_element_cm-1": {"Zn": 187, "Co": 346, "O": 487}, "debye_temperature_of_the_mean_frequency_K": 765, "widest_gap_cm-1": 46, "branch_groups": [{"branches": 32, "range_cm-1": [0, 413], "kinetic_energy_percent": {"Zn": 36, "O": 35, "Co": 29}}, {"branches": 22, "range_cm-1": [459, 663], "kinetic_energy_percent": {"O": 88}}, {"branches": 6, "range_cm-1": [674, 738], "kinetic_energy_percent": {"O": 90}}], "zero_point_energy_meV_per_atom": 74.1, "vibrational_free_energy_meV_per_atom": {"50 K": 74, "100 K": 73, "200 K": 65, "298 K": 51, "600 K": -26, "1000 K": -183}, "vibrational_entropy_J_per_K_mol_atoms": {"50 K": 0.9, "100 K": 3.8, "200 K": 10.5, "298 K": 16.9, "600 K": 31.4, "1000 K": 43.4}, "isochoric_heat_capacity_J_per_K_mol_atoms": {"50 K": 2.2, "100 K": 6.4, "200 K": 13.6, "298 K": 18.0, "600 K": 22.8, "1000 K": 24.1}, "isochoric_specific_heat_at_298_K_J_per_g_K": 0.523, "mean_on_site_force_constant_N_per_m": {"Zn": 181, "Co": 502, "O": 251}, "rms_displacement_along_one_axis_at_298_K_Å": {"Zn": 0.082, "Co": 0.059, "O": 0.079}, "rms_displacement_along_one_axis_at_0_K_Å": {"Zn": 0.042, "Co": 0.034, "O": 0.053}, "rms_displacement_by_axis_at_298_K_Å": {"Zn": {"a": 0.085, "b": 0.081, "c": 0.08}, "Co": {"a": 0.064, "b": 0.059, "c": 0.054}, "O": {"a": 0.086, "b": 0.078, "c": 0.073}}}, "ground_state": {"method": "r²SCAN+U", "program": "dft", "energy_above_hull_meV_per_atom": 164, "magnetic_order": "antiferromagnetic"}, "notes_on_the_results": {"notes": ["Those differ slightly, which adds to the error of any difference between the runs, and can by itself fail a check.", "The optical frequencies at Γ are without the shift of the longitudinal modes, which takes none above the highest.", "The zone's boundary is listed only where a wave doubles the cell. The softest mode there has 39% of its kinetic energy on Zn, 34% on Co and 27% on O, and moves the atoms mostly along b.", "The forces are those of its calculated antiferromagnetic order at 0 K.", "The remaining notes are on the crystal's structure and ground state.", "Another structure of this formula, one from the Materials Project in space group P-1, lies 22 meV per atom below the crystal."]}, "run_times": {"this_property": ["r²SCAN+U single point, 139 runs (spin-polarised): from 42 s (20 atoms, 256 k-points) to 4.9 min (40 atoms, 128 k-points) on 16 vCPUs, summing to 5.4 h.", "PBEsol+U single point, 8 runs (20 atoms, spin-polarised): from 9 s (30 k-points, light settings) to 40 s (48 k-points) on 4 vCPUs, summing to 3.3 min.", "PBEsol+U single point, 2 runs (20 atoms, spin-polarised): 27 s (192 k-points) and 55 s (256 k-points) on 16 vCPUs.", "PBEsol+U search for the lowest filling of the orbitals, 2 runs (20 atoms, 12 k-points, spin-polarised, light settings): 16 to 55 s each on 4 vCPUs (Intel Xeon).", "PBEsol+U single point, 2 runs (20 atoms, spin-polarised): 53 s (30 k-points, light settings) and 86 s (48 k-points) on 4 vCPUs (Intel Xeon).", "PBEsol+U relaxation (20 atoms, 90 k-points, spin-polarised, 6 steps): 23 s on 16 vCPUs (AMD EPYC).", "PBEsol+U single point with band energies, 2 runs (20 atoms, 192 k-points, spin-polarised): 22 s (bands at 5 k-points) and 52 s (bands at 216 k-points) on 16 vCPUs (AMD EPYC).", "PBEsol+U DFPT permittivity and Born charges with their ground state (20 atoms, 192 k-points, further k-points of its own for the field's response, spin-polarised): 3.5 min on 16 vCPUs (Intel Xeon).", "phonopy, phonon spectrum and thermal properties from given force constants (20 atoms): 7 s on 4 vCPUs (AMD EPYC).", "phonopy, phonon density of states from given force constants (20 atoms): 3 s on 4 vCPUs (AMD EPYC).", "phonopy, phonon dispersion from given force constants (20 atoms): 2 s on 4 vCPUs (AMD EPYC).", "Together these used 89 vCPU-hours."]}}